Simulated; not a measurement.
{"formula": "Y2PdS", "space_group": "Cmcm", "property": "Bader charges", "method": {"name": "r²SCAN, with Bader's analysis of the density", "program": "our DFT code", "known_error": "In our tests on over 100 crystals, our DFT code's and VASP's mean charges of an element differed by 0.01 e in the median, and by about 0.3 e at most, in perchlorates, where our DFT code's match a calculation with all the electrons."}, "notes": ["Sites are numbered by element in the order of the structure's list, and are given only where an element's atoms differ by 0.05 e or more.", "A Bader charge is not an oxidation state: in a salt it's usually smaller, and in an alloy it also counts how the atoms share the space.", "Our own script averages the atoms' charges, and gives any maximum of the density on a bond between two like atoms of a non-metal or metalloid to those atoms.", "Electrons between the atoms, as in an electride, count as an atom's unless the density has a maximum there."], "values": {"mean_charges_e": {"Y": 1.71, "Pd": -1.74, "S": -1.68}, "charges_of_unlike_sites_e": {"Y1": 1.67, "Y2": 1.75}, "mean_basin_volumes_Å3": {"Y": 15.8, "Pd": 29.2, "S": 27.2}}, "structure": {"cell": {"a": 3.82, "b": 22.737, "c": 4.053}, "sites": [["Y", "4c", 0, 0.0692, 0.25], ["Y", "4c", 0, 0.3133, 0.25], ["Pd", "4c", 0, 0.4542, 0.25], ["S", "4c", 0, 0.1925, 0.25]], "relaxed_in": "r²SCAN", "starting_structure": "a calculated one from the Alexandria database"}, "ground_state": {"method": "r²SCAN", "program": "our DFT code", "energy_above_hull_meV_per_atom": 0, "magnetic_order": "none"}, "run_times": {"this_property": ["Our DFT code, r²SCAN single point with Bader charges (8 atoms, 540 k-points): 22 s on 4 vCPUs (AMD EPYC)."]}}